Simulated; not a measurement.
{"formula": "SmCo2In", "space_group": "Pmma", "property": "Bader charges", "method": {"name": "r²SCAN, with Bader's analysis of the density", "program": "our DFT code", "known_error": "In our tests on ten compounds of lanthanides with 4f in the core, our DFT code's charge on the lanthanide was 0.03 to 0.08 e higher than VASP's, and no other element's differed by more."}, "notes": ["Sites are numbered by element in the order of the structure's list, and are given only where an element's atoms differ by 0.05 e or more.", "A Bader charge is not an oxidation state: in a salt it's usually smaller, and in an alloy it also counts how the atoms share the space.", "Our own script averages the atoms' charges, and gives any maximum of the density on a bond between two like atoms of a non-metal or metalloid to those atoms.", "Electrons between the atoms, as in an electride, count as an atom's unless the density has a maximum there.", "The remaining notes are on the crystal's structure and ground state.", "Sm is calculated as trivalent, with its 4f electrons held in the core, so their moment and levels are left out. Its PAW file is pslibrary's, regenerated with an added f projector that was set by agreement with VASP.", "r²SCAN puts the magnetic metals Cr, Fe and Co too low in energy beside many of their compounds, so one that has been made can seem unstable, most of all where that element is among its competing phases.", "r²SCAN can give a metal moments that are too large, or that the real one lacks, and can choose the wrong order."], "caution": "The crystal's structure or ground state is in some doubt; see the notes after the results.", "structure": {"cell": {"a": 5.05, "b": 4.01, "c": 7.398}, "sites": [["Sm", "2e", 0.25, 0, 0.2942], ["Co", "2b", 0, 0.5, 0], ["Co", "2e", 0.25, 0, 0.9221], ["In", "2f", 0.25, 0.5, 0.656]], "relaxed_in": "r²SCAN", "starting_structure": "a calculated one from the Materials Project"}, "values": {"mean_charges_e": {"Sm": 1.36, "Co": -0.37, "In": -0.62}, "charges_of_unlike_sites_e": {"Co1": -0.31, "Co2": -0.43}, "mean_basin_volumes_Å3": {"Sm": 19.5, "Co": 14.4, "In": 26.5}}, "ground_state": {"method": "r²SCAN", "program": "our DFT code", "energy_above_hull_meV_per_atom": 43, "magnetic_order_without_4f_moments": "antiferromagnetic", "kind_of_order_is_decided_in_this_method": false}, "notes_on_the_results": {"notes": ["The remaining notes are on the crystal's structure and ground state.", "The magnetic order is undecided, since the lowest states are too close to rank with confidence."]}, "run_times": {"this_property": ["Our DFT code, r²SCAN single point with Bader charges (16 atoms, 288 k-points, spin-polarised): 84 s on 16 vCPUs (AMD EPYC)."]}}